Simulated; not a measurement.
{"step": "CHCCCHCHC* → CCHCHC* + CHC*", "face": "Ir(211)", "about": "Part of a network of reactions for the thermal atomic layer deposition of Ir on itself. The slab was cut from the crystal at rev-vdW-DF2's lattice (a = 3.859 Å), and is 8.5 Å thick, with its lowest 50% of atoms held. It has (111) terraces three atoms wide, between (100) steps. In rev-vdW-DF2's tests of this slab with Cl, CO and an adatom, a finer k-mesh than the energies' moved an energy of adsorption by up to 0.008 eV (0.4%), a wider cell (where the site was the same) by 0.009 eV (0.5%), and more held layers by 0.02 eV (1.2%), where the percentages are of those energies' mean size.", "method": "Plane-wave PAW DFT in our DFT code. rev-vdW-DF2 made the structures and vibrations, from starts that learned potentials proposed, and r²SCAN+rVV10, optB88-vdW and RPBE are single points on those structures. optB88-vdW is close kin to rev-vdW-DF2, so their agreement shows little, and RPBE has no dispersion, so it binds large fragments too weakly. A star marks what is adsorbed. Each fragment is alone in its cell on a clean face, where a film that grows is crowded and rough. Energies are electronic, with no zero-point energy unless they say so. The slab is Ir72, with its lowest 36 atoms held, in a cell of 1.09 nm² by 25 Å, with a dipole correction. Its k-mesh is 2×2 shifted for structures and 3×3 shifted for energies, which are extrapolated from a Gaussian smearing of 0.2 eV. Each energy had a search for lower electronic states. rev-vdW-DF2's also tested for a magnet, and the other methods have spin only where it found one. Wavenumbers are with the slab held still, so by the reduced mass the stretch of a bond to one of its atoms is too low, by up to about half where that atom is much the lighter. Reactants and products are each at their lowest found, and apart, from runs that aren't among those timed here. Atoms count as bonded within 1.22 times the sum of their covalent radii plus 0.1 Å, and hollows of different stacking aren't told apart.", "search": "The learned potential PET-MAD began 18 scans and 40 guesses with the bonds half made, and refined the lowest, which it also tried at 24 other places. Another learned potential climbed from 32 copies of the lowest tops. DFT tried 2 of the lowest paths, and a lower one may exist. Moves between sites and conformers are taken to be faster than the step. One calculator jumped between all these structures, which is the likely cause of any warning on its trajectory's energy.", "known_errors": ["Against 15 barriers of small molecules on Ru, Rh, Ir and NiAl, derived from measurements (three are those of functionals that match molecular beams, one of them RPBE), the mean absolute error was 0.41 eV (46% of the mean size) in rev-vdW-DF2, 0.50 (55%) in r²SCAN+rVV10, 0.35 (39%) in optB88-vdW and 0.16 (18%) in RPBE. On average rev-vdW-DF2 put the 7 from the gas 0.56 eV (77%) too low, the 5 splittings on the surface 0.29 eV (31%) too low and the 3 recombinations 0.28 eV (22%) too high. In rev-vdW-DF2, 29 differences between them of over 0.2 eV (0.87 on average) were 58% off, and 86% had the right sign. So rev-vdW-DF2 missed our pass mark (0.2 eV and 25%, with differences under 50% off and 85% right in sign). RPBE met it. Trends between faces are barely tested. No measured case had a halogen, a precursor or a large ligand, or was on Mo or a silicide.", "A random 162 steps were searched again on PET-MAD alone, about three times as hard and from another seed. In rev-vdW-DF2 its top was over 0.1 eV lower (about 14% of a typical barrier) in 24, and that much higher in 11. Only 10 of the lower ones were converged saddles that lead to the products, and those were at most 0.5 eV lower.", "As a test of the program alone, VASP made r²SCAN+rVV10 single points on the same structures for 1099 steps of smaller fragments without spin. Its barriers differed from our DFT code's by a mean 0.004 eV (0.6% of their mean size), and by at most 0.03."], "outcome": "The top is a saddle that was converged on DFT's forces, with a negative curvature along its mode. DFT relaxations from its two sides gave the structures before and after it. Those could stop at 0.05 eV/Å, so either may be a shelf and no true minimum.", "top_above_the_reactants_eV": {"rev-vdW-DF2": 1.07, "r²SCAN+rVV10": 1.09, "optB88-vdW": 1.15, "RPBE": 1.23, "range": "0.16 eV, 14% of their mean size (0.08 eV without RPBE)"}, "reaction_energy_eV": {"rev-vdW-DF2": -0.47, "r²SCAN+rVV10": -0.6, "optB88-vdW": -0.3, "RPBE": -0.37, "range": "0.30 eV, 69% of their mean size (0.30 eV without RPBE)", "signs": "agree"}, "rates": {"about": "By transition-state theory, at kT/h over the highest in free energy of the top and the two sides, with no tunnelling, diffusion or count of equivalent paths. Where two fragments meet, a constant is per site, and is to be multiplied by both coverages. The adsorbate's atoms vibrate harmonically on a rigid slab, with imaginary modes and those under 50 cm⁻¹ raised to that, which understates the entropy of what is loosely bound.", "°C": [200, 300, 400], "forward": {"rev-vdW-DF2_zero_point_change_to_the_top_eV": -0.08, "rev-vdW-DF2_prefactor_over_the_top_at_300_°C_per_s": "6.3e+12", "log10_rate_constant_per_s": {"rev-vdW-DF2": [2.2, 4.1, 5.4], "r²SCAN+rVV10": [1.9, 3.9, 5.3], "optB88-vdW": [1.3, 3.3, 4.8], "RPBE": [0.4, 2.6, 4.2], "range": [1.8, 1.5, 1.2], "range_without_RPBE": [0.9, 0.8, 0.6]}}, "backward": {"rev-vdW-DF2_zero_point_change_to_the_top_eV": -0.02, "rev-vdW-DF2_prefactor_over_the_top_at_300_°C_per_s": "1.3e+13", "log10_rate_constant_per_s": {"rev-vdW-DF2": [-3.1, -0.3, 1.8], "r²SCAN+rVV10": [-4.8, -1.6, 0.6], "optB88-vdW": [-2.3, 0.4, 2.3], "RPBE": [-3.8, -0.8, 1.3], "range": [2.5, 2.0, 1.7], "range_without_RPBE": [2.5, 2.0, 1.7]}}}, "in_rev-vdW-DF2": {"apart": {"CHCCCHCHC*": "C to 3 Ir; C to 1 Ir; C to 2 Ir (×2)", "CHC*": "C to 3 Ir; C to 2 Ir", "CCHCHC*": "C to 3 Ir (×2); C to 1 Ir (×2)"}, "along_the_path": {"before": {"eV_against_the_top_on_the_structures_mesh": -0.57, "parting_C6–C7_Å": 1.42, "bonded": "C to 2 Ir (×4); C to 1 Ir"}, "top": {"eV_against_the_top_on_the_structures_mesh": 0.0, "parting_C6–C7_Å": 1.76, "bonded": "C to 2 Ir (×2); C to 3 Ir (×2)"}, "after": {"eV_against_the_top_on_the_structures_mesh": -0.26, "parting_C6–C7_Å": 2.27, "bonded": "C to 2 Ir (×2); C to 3 Ir (×2)"}}, "at_the_top": {"bonds_to_the_slab_Å": {"C1–Ir(s)": [1.93, 1.98], "C6–Ir(s)": [2.06, 2.08, 2.09], "C7–Ir(s)": [2.05, 2.11, 2.16], "C8–Ir(s)": [2.06, 2.15]}, "own_bonds_Å": {"C1–C2": 1.42, "C2–H3": 1.09, "C2–C4": 1.38, "C4–H5": 1.09, "C4–C6": 1.45, "C6–C7": 1.76, "C7–C8": 1.46, "C8–H9": 1.1}, "bader_charge_e": -0.95, "bader_charges_e": {"C1": -0.33, "C2": 0.01, "H3": 0.07, "C4": 0.01, "H5": 0.07, "C6": -0.33, "C7": -0.31, "C8": -0.21, "H9": 0.07}, "work_function_eV": {"clean": 5.53, "with_it": 4.91}, "d_band_centre_of_the_bonded_atoms_when_clean_eV": -2.1, "largest_move_of_a_slab_atom_Å": 0.28, "wavenumbers_cm-1": "273i 163 230 319 350 371 412 432 436 467 535 552 613 680 767 774 866 1047 1057 1070 1154 1170 1362 1413 2995 3043 3066", "structure_Å": "C1 0.00 0.00 1.20; C2 0.76 0.85 2.04; H3 0.30 1.18 2.98; C4 2.00 1.33 1.70; H5 2.54 1.98 2.40; C6 2.64 1.10 0.42; C7 3.20 -0.55 0.15; C8 2.55 -1.53 1.02; H9 2.66 -1.45 2.12; Ir(s) -1.57 0.14 0.08; Ir(s) 0.58 -1.58 0.17; Ir(s) 1.91 0.21 -1.33; Ir(s) 4.51 1.05 -0.45; Ir(s) 2.31 2.86 -0.64; Ir(s) 4.12 -1.57 -1.37; Ir(s) 2.62 -3.33 0.03"}}, "run_times": ["a search for a fragment's poses with the learned potential PET-MAD (81 atoms): 569 s on 16 vCPUs (AMD EPYC).", "a search for a step's saddles with the learned potential PET-MAD (81 atoms): 1,149 s on 16 vCPUs (Intel Xeon).", "rev-vdW-DF2 search for a saddle and its ends in our DFT code, with the learned potential PET-MAD choosing the steps (81 atoms): 950 s on 16 vCPUs (Intel Xeon).", "rev-vdW-DF2 relaxation of a slab in our DFT code (72 atoms): 37 s on 16 vCPUs (AMD EPYC).", "rev-vdW-DF2 single point on a slab in our DFT code, with a search for lower electronic states, 3 runs (72 to 81 atoms): 23 to 386 s each on 16 vCPUs (AMD EPYC).", "r²SCAN+rVV10 single point on a slab in our DFT code, with a search for lower electronic states, 2 runs (72 to 81 atoms): 120 to 362 s each on 16 vCPUs (AMD EPYC, Intel Xeon).", "optB88-vdW single point on a slab in our DFT code, with a search for lower electronic states, 2 runs (72 to 81 atoms): 48 to 93 s each on 16 vCPUs (AMD EPYC, Intel Xeon).", "RPBE single point on a slab in our DFT code, with a search for lower electronic states, 2 runs (72 to 81 atoms): 37 to 111 s each on 16 vCPUs (AMD EPYC, Intel Xeon).", "searches for saddles and their ends with a learned potential, and not DFT (81 atoms): 23 s on one shared H100.", "rev-vdW-DF2 force constants of an adsorbate by finite differences in our DFT code, 2 runs (81 atoms): 796 to 883 s each on 16 vCPUs (Intel Xeon)."]}